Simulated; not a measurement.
{"formula": "Ga2O3", "space_group": "C2/m", "property": "relaxed structure and ground state", "method": {"name": "vdW-DF3-opt2", "program": "VASP 6.6.1", "in_general": "The crystal is relaxed with density functional theory in VASP, a plane-wave PAW code, using vdW-DF3-opt2, a nonlocal van der Waals functional, with spin. DFT starts from a learned potential's guess (PET-MAD or PET-OMat) where that lies near the starting structure, and from the starting structure too where the guess goes far. A few collinear magnetic orders are tried wherever a moment survives, and the relaxation keeps the starting symmetry unless such an order lowers it. All this is at 0 K, for perfectly ordered crystals, without zero-point energy, spin–orbit coupling or a Hubbard U. VASP gives the energies, forces and stresses, and our own optimiser moves the atoms and the cell, with the stress corrected for the finite cutoff."}, "values": {"volume_Å3_per_atom": 10.75, "density_g_per_cm3": 5.79, "formation_energy_eV_per_atom": -1.998, "band_gap_eV": 2.12, "least_direct_gap_eV": 2.15, "magnetic_order": "none"}, "structure": {"cell": {"a": 12.34, "b": 3.067, "c": 5.846, "beta": 103.76}, "sites": [["Ga", "4i", 0.0907, 0, 0.295], ["Ga", "4i", 0.3413, 0, 0.1862], ["O", "4i", 0.1656, 0, 0.6093], ["O", "4i", 0.1732, 0, 0.0625], ["O", "4i", 0.4962, 0, 0.7556]], "relaxed_in": "vdW-DF3-opt2", "starting_structure": "a measured one from the Crystallography Open Database", "before_relaxation": {"space_group": "C2/m", "cell": {"a": 12.214, "b": 3.037, "c": 5.798, "beta": 103.83}, "sites": [["Ga", "4i", 0.0905, 0, 0.2946], ["Ga", "4i", 0.3413, 0, 0.186], ["O", "4i", 0.1645, 0, 0.6098], ["O", "4i", 0.1733, 0, 0.0632], ["O", "4i", 0.4959, 0, 0.7566]]}}, "measured": ["Measured at 273 K: a = 12.214 Å, b = 3.037 Å, c = 5.798 Å and β = 103.83° (Åhman et al., Acta Crystallographica C, 1996; COD 2004987). The relaxed volume is 2.9% larger. In the measured cell, the relaxed fractional coordinates put every atom within 0.02 Å of its measured place."], "notes_on_the_results": {"notes": ["Relaxed Ga₂O₃: space group C2/m, 10 atoms in the primitive cell, 10.75 Å³ per atom, 5.79 g/cm³", "Neighbours: Ga1 has 4 O (3 at 1.85 and 1 at 1.88 Å) [GaO₄ tetrahedron, angles 106 to 119°]. Ga2 has 6 O at 1.95 to 2.09 Å [GaO₆ octahedron, angles 81 to 103°]. O1 has 3 Ga (1 at 1.85 and 2 at 1.96 Å). O2 has 4 Ga (1 at 1.88, 1 at 2.03 and 2 at 2.09 Å). O3 has 3 Ga (2 at 1.85 and 1 at 1.95 Å). The shortest Ga–Ga distance is 3.07 Å.", "Formation energy: −1.998 eV per atom, from α-Ga (space group Cmce) and O₂ molecules.", "Magnetism: no moments survive from a start with parallel spins.", "Band gap (vdW-DF3-opt2): 2.12 eV, indirect, from a point near k = (1, 0.1, −0.5) to Γ. The least direct gap is 2.15 eV, at Γ. Here k is in the reciprocal axes of the conventional cell."]}, "run_times": {"this_calculation": ["VASP, vdW-DF3-opt2 single point, 2 runs (10 atoms): 32 s (60 k-points, spin-polarised, light settings) and 51 s (200 k-points) on 16 vCPUs (AMD EPYC).", "The learned potential PET-OMat, finite-difference Hessian to precondition DFT's relaxation (10 atoms): 15 s on 4 vCPUs (AMD EPYC).", "VASP, vdW-DF3-opt2 relaxation (10 atoms, 60 k-points, 3 steps): 87 s on 16 vCPUs (AMD EPYC).", "VASP, vdW-DF3-opt2 single point with band energies (10 atoms, 96 k-points, bands at 227 k-points): 77 s on 16 vCPUs (AMD EPYC).", "Together these used 67 vCPU-minutes."]}}